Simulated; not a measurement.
{"title": "HF breaking the last Si–N back bond of (*N)SiF₃, with a neighbouring group of the surface as the proton's relay, on β-Si₃N₄(10-10) with 4.5 NH₂ and 4.5 NH per nm² (after 2 HF)", "sort": "cleavage of the last back bond", "process": "chemical etching, by neutral molecules or atoms in a vacuum, with no ions, light or solvent", "equation": "(*N)SiF₃ + HF(g) → *NH + SiF₄(g)", "notation": "A star marks an atom that is bound to the rest of the solid, a dot a dangling bond, and (g) one molecule or atom in the gas.", "surface": "β-Si₃N₄(10-10) with 4.5 NH₂ and 4.5 NH per nm². On the reacting Si atom, F took the place of NH₂. The surface had already been through (*N)₃SiF + HF(g) → (*N)₂SiF₂ + *NH. Then came (*N)₂SiF₂ + HF(g) → (*N)SiF₃ + *NH. Each earlier step gave the lowest such product that a search found, whatever its barrier. The reacting atom also has a dative bond to *NH₂, which the step's equation leaves out.", "molecules": ["HF, hydrogen fluoride"], "series": [{"series": "A molecule breaks one of a surface atom's bonds (the etchant: HF; the surface: β-Si₃N₄(10-10) with 4.5 NH₂ and 4.5 NH per nm²; the site: 1; the bond: to *N (a back bond); the atom's end groups: F₃; the atom's bonds to the solid: 1; the earlier steps: 2 × HF)", "what_changes": "the proton's relay", "here": "a group of the surface"}, {"series": "A molecule breaks one of a surface atom's bonds (the etchant: HF; the proton's relay: a group of the surface; the atom's end groups: F₃; the atom's bonds to the solid: 1; the earlier steps: 2 × HF; the kind of bond: one to the solid)", "what_changes": "the surface and its site", "here": "β-Si₃N₄(10-10) with 4.5 NH₂ and 4.5 NH per nm²; site 1; (*N)SiF₃; bond to *N (a back bond)"}, {"series": "A molecule breaks one of a surface atom's bonds (the etchant: HF; the proton's relay: a group of the surface; the surface: β-Si₃N₄(10-10) with 4.5 NH₂ and 4.5 NH per nm²; the site: 1; the atom's end groups at first: F; the kind of bond: one to the solid; the earlier steps' gas: HF)", "what_changes": "the number of earlier steps on that atom", "here": "2, (*N)SiF₃, bond to *N (a back bond)"}], "method": {"slab": "The slab was cut from the bulk crystal, with six planes of Si. Its lowest layers are held at the bulk's places, and their cut bonds are capped with H. Its top was annealed with the learned potential PET-MAD-S 1.6, and r²SCAN+rVV10 then chose among several forms. For this record DFT relaxed all but the 48 held atoms of the slab's 122 (Si₃₆N₅₃H₃₀F₃), in a periodic cell of 11.56 by 11.56 Å at 98° (1.32 nm²) that is 25 Å high. The cell's sides and the held atoms' places were set beforehand, with our DFT code, another plane-wave PAW code.", "dft": "Plane-wave PAW DFT in VASP 6.6.1, with a cutoff of 500 eV, the Γ point alone, Gaussian smearing of 0.01 eV and a dipole correction. Each gas is one molecule in a box, at the same cutoff. The PAW datasets are VASP's F_GW_new, H_GW, N_GW_new and Si, whose projectors are applied in real space on slabs. Structures were converged on r²SCAN+rVV10's own forces, to 0.03 eV/Å unless a doubt says otherwise, by our optimiser, in which a learned potential only chooses the next point. Each energy is then a single point from a fresh start, with its total moment held at a whole number. Where a closed shell on a slab had orbitals that polarise easily, or a narrow gap, a start with opposed moments was tried too, and a triplet if that won, if the gap was narrow or, in r²SCAN+rVV10, if one atom had filled and empty levels close together. A molecule with a small gap was tried at other total moments. Other methods began from r²SCAN+rVV10's moments, and on a slab kept an open shell's total. The lowest state is given, and that search can miss a lower one. The values in HSE06-D3(BJ), rev-vdW-DF2 and RPBE are such single points on r²SCAN+rVV10's structures, and not those methods' own minima or saddles. RPBE has no dispersion term, so can put a state that dispersion binds, as it does a large adsorbed molecule, far too high. Short launches in RPBE start each run, seed its spins, and print the charges of r²SCAN+rVV10's orbitals, which they then hold still. Their energies and forces, of which VASP can warn, aren't used. HSE06's exact exchange is on VASP's coarser grid (PRECFOCK = Fast), which by an estimate puts about 1% of such cases off by 0.02 to 0.05 eV, or over 10% of a small value.", "search": "Paths were searched with the potential PET-MAD (PET-MAD-S 1.6, learned from r²SCAN without spin), with D3(BJ) added. From 3 choices of reacting atoms it relaxed 177 poses with the bonds half made, tried to climb from 26 of them to saddles, and drove the bonds from 42 other starts, and found 1 path. 3 of the lowest paths were then tried in DFT. The record gives one that runs downhill from the gas if there is one, and otherwise the lowest, preferring those without side reactions. Each saddle has a negative curvature in DFT, and was followed down on both sides. A lower path, or another reaction altogether, may exist. Any barrier between the gas and the path's start wasn't searched for in DFT. Beside those counts, a second search from 35 new starts, with another learned potential, offered DFT two further paths. The path that is given came from it. The lowest product was also sought by a second search, from new starts. Paths were only sought at the bonds that have a relay nearby, but products at any of the site's like bonds. Adsorbed forms were then sought again, by 114 relaxations on PET-MAD, this time also keeping those in which a proton passes to a base. Some began on the nearby NH₂ groups, which was only tried for hydrogen halides. DFT relaxed none of the new forms.", "clusters": "A value “on a cluster” is the slab's in HSE06-D3(BJ), plus the named method's less HSE06-D3(BJ)'s on H10F4N4Si3, which is cut from each structure around the reacting atoms, with H on its 7 cut bonds. A gas is its own cluster. Those runs are PySCF's, all-electron and scalar-relativistic (X2C), with density fitting and no counterpoise correction. The functionals are in x2c-TZVPPall with added diffuse functions, and the VV10 and rVV10 terms are evaluated on densities that were converged without them. CCSD(T) is on restricted Hartree–Fock orbitals in x2c-TZVPPall, with a frozen core, and without the empty natural orbitals that MP2 and HSE06 hardly fill. MP2 adds those orbitals and the step to x2c-QZVPPall with diffuse functions, without extrapolating. Whatever the cluster leaves out, such as most of a molecule's binding by dispersion, stays the hybrid's. As a test of the cut, the change from r²SCAN+rVV10 to HSE06-D3(BJ) in the barrier differs by 0.01 eV between cluster and slab, or 1% of that value. In six steps of deposition, ωB97M-V's values on a cluster lay a mean 0.07 eV (6%) from its values on the whole slab in our DFT code, mostly binding more, and 0.19 eV (25%) for one adsorption.", "zero_point_terms": "They are harmonic, from the vibrations of 12 atoms at and around the reacting bonds, with all the others held. DFT's are from central differences of 0.03 Å, which soften the turning of an X–H, so that a free H₂'s or HF's reads up to about 200i cm⁻¹. "}, "known_errors": ["Where 17 saddles from the same search were set against experiments, mostly for small molecules on silicon and metals, r²SCAN+rVV10's energy from the gas was off by 0.38 eV on average (70% of their mean size), and too low in 16. Against seven measured activation energies of eliminations from silanes, halodisilanes and germanes in the gas, r²SCAN+rVV10 with zero-point terms was off by 0.18 eV on average (8%), and missed our mark on the changes between like reactions (0.28 eV off, or about 100% of their mean size). On those molecules ωB97M-V (7%) and CCSD(T) (5%) met our marks. The highest step of one atom's removal didn't predict the measured activation energies of eight whole etches of Si and SiO₂, and missed our mark. Three of those, all by halogens or their atoms, had a stage for which no path to a stable product was found, and the other five were off by 0.8 eV on average (about 80%). These checks, and any counts of repeated searches, are from calculations in our DFT code, another code. The quickest 26 of 28 steps that were searched afresh in both codes had the same sort of outcome, though in one a search found only a part of the path. Their r²SCAN+rVV10 barriers and other energies differed by a mean 0.018 eV (under 2%), and by at most 0.05 eV but for two reaction energies (0.13 and 0.28 eV), whose searches probably found different products. The other 2 weren't compared.", "In a random 44 steps with a whole barrier, a harder search from another seed moved that by a mean 0.04 eV (3%), and lowered no highest saddle by over 0.05 eV, but in two it found only a barrier 0.3 or 0.5 eV (5 or 48%) higher. Of eight with a partial or stray path, it lowered one by 1.05 eV (75% of those barriers' mean). Of 11 with no barrier, it gave a saddle in one. ", "Energies are electronic ones, extrapolated to no smearing, with no zero-point, thermal or entropy terms and no spin–orbit coupling. They hold for this slab and coverage, and the slab's size wasn't varied for this case.", "A lower adsorbed form may still lie nearby. ", "A surface that earlier steps prepared may not be in its lowest form. "], "reacting_bonds": {"mechanism_searched": "The reacting Si atom gains F, and the N atom from which it parts gains H. The proton goes by way of a neighbouring group of the surface, which takes it and gives up one of its own.", "site_and_mechanism": "by a relay", "bonds_to_form": ["Si79–F123", "N104–H124", "N69–H114"], "bonds_to_break": ["F123–H124", "N104–H114", "Si79–N69"], "bonds_free_to_break_or_stay": ["Si79–N104"]}, "outcome": "Three saddles were found on the path.", "values": [{"quantity": "barrier", "definition": "The energy of saddle 3 less that of the adsorbed complex. It's the path's largest rise from a minimum to a later saddle. The path itself starts 0.31 eV above the latter, and no barrier between those two was calculated. Each method takes its own largest such value, among the sound states that it calculated, so in CCSD(T) on a cluster and RPBE it's from the adsorbed complex to saddle 1.", "eV": {"r²SCAN+rVV10": 1.47, "CCSD(T) on a cluster": 1.58, "HSE06-D3(BJ)": 1.55, "rev-vdW-DF2": 1.45, "RPBE": 1.41, "ωB97M-V on a cluster": 1.64}, "agreement": "The slab's 3 methods with dispersion span 0.10 eV, or 7% of r²SCAN+rVV10's value.", "zero_point_term_to_add_eV": {"r²SCAN+rVV10": -0.11}}, {"quantity": "saddle's energy from the gas", "definition": "The energy of saddle 3 less that of the reactants apart. It's negative where the saddle lies below the gas's level. Each method takes its own largest such value, among the sound states that it calculated, so in CCSD(T) on a cluster and RPBE it's from the reactants apart to saddle 1.", "eV": {"r²SCAN+rVV10": 0.63, "CCSD(T) on a cluster": 0.83, "HSE06-D3(BJ)": 0.78, "rev-vdW-DF2": 0.65, "RPBE": 1.0, "ωB97M-V on a cluster": 0.86}, "agreement": "The slab's 3 methods with dispersion agree on the sign, and span 0.15 eV, or 24% of r²SCAN+rVV10's value. RPBE, without dispersion, has the same sign as r²SCAN+rVV10.", "zero_point_term_to_add_eV": {"r²SCAN+rVV10": -0.05}}, {"quantity": "reverse barrier", "definition": "The energy of saddle 3 less that of the path's end. It's the largest such rise on the way back from the path's end. Each method takes its own largest such value, among the sound states that it calculated, so in CCSD(T) on a cluster and RPBE it's from the path's end to saddle 1.", "eV": {"r²SCAN+rVV10": 1.46, "CCSD(T) on a cluster": 1.68, "HSE06-D3(BJ)": 1.45, "rev-vdW-DF2": 1.37, "RPBE": 1.84, "ωB97M-V on a cluster": 1.58}, "agreement": "The slab's 3 methods with dispersion span 0.09 eV, or 6% of r²SCAN+rVV10's value.", "zero_point_term_to_add_eV": {"r²SCAN+rVV10": -0.12}}, {"quantity": "largest rise", "definition": "Each method's own largest rise from one state to a later one, between the reactants and the products, among the states that it calculated. In r²SCAN+rVV10 it's from the adsorbed complex to saddle 3.", "eV": {"r²SCAN+rVV10": 1.47, "CCSD(T) on a cluster": 1.58, "HSE06-D3(BJ)": 1.55, "rev-vdW-DF2": 1.45, "RPBE": 1.41, "ωB97M-V on a cluster": 1.64}, "agreement": "The slab's 3 methods with dispersion span 0.10 eV, or 7% of r²SCAN+rVV10's value.", "zero_point_term_to_add_eV": {"r²SCAN+rVV10": -0.11}}, {"quantity": "adsorption energy", "definition": "The energy of the adsorbed complex less that of the reactants apart. It's negative where the gas binds, before it reacts. Only places near the reacting sites were searched.", "eV": {"r²SCAN+rVV10": -0.84, "CCSD(T) on a cluster": -0.75, "HSE06-D3(BJ)": -0.77, "rev-vdW-DF2": -0.8, "RPBE": -0.41, "ωB97M-V on a cluster": -0.78}, "agreement": "The slab's 3 methods with dispersion agree on the sign, and span 0.07 eV, or 8% of r²SCAN+rVV10's value. RPBE, without dispersion, has the same sign as r²SCAN+rVV10.", "zero_point_term_to_add_eV": {"r²SCAN+rVV10": 0.06}}, {"quantity": "reaction energy", "definition": "The energy of the products apart less that of the reactants apart. It's negative where the step releases energy. The surface after was relaxed from this path's end, and may not be in its lowest form.", "eV": {"r²SCAN+rVV10": -0.4, "CCSD(T) on a cluster": -0.44, "HSE06-D3(BJ)": -0.24, "rev-vdW-DF2": -0.38, "RPBE": -1.07, "ωB97M-V on a cluster": -0.31}, "agreement": "The slab's 3 methods with dispersion agree on the sign, and span 0.16 eV, or 40% of r²SCAN+rVV10's value. RPBE, without dispersion, has the same sign as r²SCAN+rVV10.", "zero_point_term_to_add_eV": {"r²SCAN+rVV10": 0.05}}, {"quantity": "reaction energy before anything leaves", "definition": "The energy of the path's end less that of the reactants apart.", "eV": {"r²SCAN+rVV10": -0.83, "CCSD(T) on a cluster": -0.84, "HSE06-D3(BJ)": -0.67, "rev-vdW-DF2": -0.73, "RPBE": -0.84, "ωB97M-V on a cluster": -0.73}, "agreement": "The slab's 3 methods with dispersion agree on the sign, and span 0.16 eV, or 19% of r²SCAN+rVV10's value. RPBE, without dispersion, has the same sign as r²SCAN+rVV10.", "zero_point_term_to_add_eV": {"r²SCAN+rVV10": 0.06}}, {"quantity": "desorption energy of what leaves", "definition": "The energy of the products apart less that of the path's end. It includes the surface's relaxation afterwards, and no barrier to it was searched for.", "eV": {"r²SCAN+rVV10": 0.43, "CCSD(T) on a cluster": 0.41, "HSE06-D3(BJ)": 0.43, "rev-vdW-DF2": 0.35, "RPBE": -0.23, "ωB97M-V on a cluster": 0.41}, "agreement": "The slab's 3 methods with dispersion agree on the sign, and span 0.08 eV, or 19% of r²SCAN+rVV10's value. RPBE, without dispersion, has the opposite sign to r²SCAN+rVV10.", "zero_point_term_to_add_eV": {"r²SCAN+rVV10": -0.02}}], "rate_constants": {"about": "log₁₀ of rates in s⁻¹ over one saddle at one site, by harmonic transition-state theory. Each takes its method's energies, and r²SCAN+rVV10's quantum vibrations of the atoms that the zero-point terms cover, with those under 50 cm⁻¹ raised to that. The spread is that of the methods with dispersion. It isn't the whole error, since tunnelling, other paths, anharmonic motion and the other atoms' entropy are left out. None is given where a barrier is too low for the theory, or from a molecule that the method binds by under 3kT. They haven't been checked against measurements, and aren't rates of growth or etching.", "tables": [{"of": "From the gas over saddle 3. It's for a free site and an ideal gas at 1 Torr, and holds while adsorbed molecules mostly desorb again. None is given where they would mostly fill the site. In CCSD(T) on a cluster and RPBE another of the path's rises is larger, so there the step can be slower than this.", "rates": [{"celsius": 250, "log10_per_second": {"r²SCAN+rVV10": -0.4, "CCSD(T) on a cluster": -1.7, "HSE06-D3(BJ)": -1.9, "rev-vdW-DF2": -0.6, "RPBE": 0.2, "ωB97M-V on a cluster": -2.6}, "spread_in_decades": 2.2}, {"celsius": 600, "log10_per_second": {"r²SCAN+rVV10": 2.0, "CCSD(T) on a cluster": 1.3, "HSE06-D3(BJ)": 1.1, "rev-vdW-DF2": 1.9, "RPBE": 2.4, "ωB97M-V on a cluster": 0.7}, "spread_in_decades": 1.3}]}, {"of": "From the adsorbed complex over saddle 3. The molecule can desorb instead, so this doesn't rank gases by how readily they react. In CCSD(T) on a cluster and RPBE another of the path's rises is larger, so there the step can be slower than this.", "rates": [{"celsius": 25, "log10_per_second": {"r²SCAN+rVV10": -8.5, "CCSD(T) on a cluster": -9.2, "HSE06-D3(BJ)": -9.9, "rev-vdW-DF2": -8.2, "RPBE": -0.1, "ωB97M-V on a cluster": -11.3}, "spread_in_decades": 3.1}, {"celsius": 250, "log10_per_second": {"r²SCAN+rVV10": 1.9, "CCSD(T) on a cluster": 1.5, "HSE06-D3(BJ)": 1.1, "rev-vdW-DF2": 2.1, "RPBE": 6.7, "ωB97M-V on a cluster": 0.3}, "spread_in_decades": 1.8}, {"celsius": 600, "log10_per_second": {"r²SCAN+rVV10": 7.4, "CCSD(T) on a cluster": 7.2, "HSE06-D3(BJ)": 7.0, "rev-vdW-DF2": 7.6, "RPBE": 10.3, "ωB97M-V on a cluster": 6.5}, "spread_in_decades": 1.1}]}, {"of": "Backwards from the path's end over saddle 3. The molecule can desorb instead, so this doesn't rank gases by how readily they react. In CCSD(T) on a cluster another of the path's rises is larger, so there the step can be slower than this.", "rates": [{"celsius": 25, "log10_per_second": {"r²SCAN+rVV10": -9.7, "CCSD(T) on a cluster": -12.1, "HSE06-D3(BJ)": -9.5, "rev-vdW-DF2": -8.2, "RPBE": null, "ωB97M-V on a cluster": -11.8}, "spread_in_decades": 3.9}, {"celsius": 250, "log10_per_second": {"r²SCAN+rVV10": 0.2, "CCSD(T) on a cluster": -1.1, "HSE06-D3(BJ)": 0.4, "rev-vdW-DF2": 1.1, "RPBE": null, "ωB97M-V on a cluster": -0.9}, "spread_in_decades": 2.2}, {"celsius": 600, "log10_per_second": {"r²SCAN+rVV10": 5.5, "CCSD(T) on a cluster": 4.7, "HSE06-D3(BJ)": 5.6, "rev-vdW-DF2": 6.0, "RPBE": null, "ωB97M-V on a cluster": 4.8}, "spread_in_decades": 1.3}]}]}, "notes": ["Where two minima follow each other on the path, the saddle between them wasn't located. They can differ in conformation or in bonding.", "A separate search over sites and conformers found no product of this equation alone that lies more than 0.05 eV below this path's."], "states": {"about": "All of these are r²SCAN+rVV10's, unless a key names another method. An atom's number is its place in the cell, and a bonded neighbour is any atom within about 1.3 times the sum of the covalent radii, which at a saddle can be a mere contact. Energies count from the surface before the step, with any arriving gas far away. An imaginary wavenumber is from DFT's curvature along a direction that the optimiser's model gave, so its size is roughly a lower limit. Stiff vibrations are the harmonic ones above 1300 cm⁻¹, of the atoms around the reacting bonds alone. A slab's gap and edges are those of the whole thin slab at its k-points, surface states and underside included, so they aren't the material's own. Where a molecule has no bound empty level, its LUMO is a state of its box. The dipole is the whole cell's, and is positive where its positive end is on top. Bader's charges are from VASP's smooth valence density, in basins that critic2 found, and in tests lay up to 0.23 e from those of our DFT code (about 6% of Si's, and 10% of H's). ", "in_order": [{"state": "the surface before the step", "is": "a minimum", "lengths_Å": {"N69–H114": 3.07, "N104–H114": 1.02, "Si79–N69": 1.77, "Si79–N104": 1.95}, "stiff_vibrations_per_cm": [1592, 3389, 3521], "bonded_neighbours_Å": {"N69": "Si81 1.71, Si51 1.76, Si79 1.77", "Si79": "F118 1.61, F119 1.62, F121 1.65, N69 1.77, N104 1.95", "N104": "H114 1.02, H111 1.02, Si81 1.80, Si79 1.95", "H114": "N104 1.02"}, "bader_charges_e": {"N69": -2.29, "Si79": 3.23, "N104": -1.74, "H114": 0.48}, "gap_eV": {"r²SCAN+rVV10": 4.09, "HSE06-D3(BJ)": 4.7}, "band_edges_from_the_vacuum_eV": {"r²SCAN+rVV10": {"highest_filled": -4.98, "lowest_empty": -0.89}, "HSE06-D3(BJ)": {"highest_filled": -5.64, "lowest_empty": -0.94}}, "dipole_e_Å": 0.46, "angles_deg": {"Si79–N104–Si81": 89}}, {"state": "the arriving gas", "is": "a molecule of HF", "lengths_Å": {"F123–H124": 0.92}, "stiff_vibrations_per_cm": [4055], "bonded_neighbours_Å": {"F123": "H124 0.92", "H124": "F123 0.92"}, "bader_charges_e": {"F123": -0.77, "H124": 0.77}, "homo_lumo_gap_eV": {"r²SCAN+rVV10": 9.72, "HSE06-D3(BJ)": 10.73}}, {"state": "the adsorbed complex", "is": "a minimum off the path, the lowest that was found with the gas whole, which may lie at another site", "energy_eV": -0.84, "lengths_Å": {"F123–H124": 1.02, "H124–N78": 1.51, "F123–H101": 1.95}, "stiff_vibrations_per_cm": [1592, 2291, 3337, 3521], "bonded_neighbours_Å": {"N78": "H102 1.03, Si54 1.76, Si60 1.77", "H101": "N77 1.02", "F123": "H124 1.02", "H124": "F123 1.02"}, "bader_charges_e": {"N78": -1.97, "H101": 0.5, "F123": -0.81, "H124": 0.7, "sum over the atoms from the gas": -0.11}, "gap_eV": {"r²SCAN+rVV10": 4.39, "HSE06-D3(BJ)": 5.04}, "dipole_e_Å": 0.2}, {"state": "the path's start", "is": "a minimum", "energy_eV": -0.53, "lengths_Å": {"Si79–F123": 3.88, "N104–H124": 3.07, "N69–H114": 3.08, "F123–H124": 0.94, "N104–H114": 1.02, "Si79–N69": 1.76, "Si79–N104": 1.93}}, {"state": "saddle 1", "is": "a saddle", "energy_eV": 0.58, "lengths_Å": {"Si79–F123": 2.15, "N104–H124": 1.47, "N69–H114": 3.19, "F123–H124": 1.04, "N104–H114": 1.02, "Si79–N69": 1.77, "Si79–N104": 2.4}, "angles_deg": {"H124–F123–Si79": 75, "N69–Si79–F123": 144, "N104–Si79–F123": 65, "F123–H124–N104": 158, "H114–N104–H124": 99, "Si79–N104–H124": 61, "N104–H114–N69": 53, "Si79–N69–H114": 65}, "imaginary_wavenumber_per_cm": 293, "stiff_vibrations_per_cm": [1572, 2146, 2880, 3479], "bonded_neighbours_Å": {"N69": "Si81 1.71, Si79 1.77, Si51 1.77", "Si79": "F121 1.60, F119 1.62, F118 1.63, F123 2.15, N69 1.77", "N104": "H114 1.02, H111 1.05, Si81 1.82", "H114": "N104 1.02", "F123": "H124 1.04, Si79 2.15", "H124": "F123 1.04"}, "bader_charges_e": {"N69": -2.29, "Si79": 3.23, "N104": -1.69, "H114": 0.46, "F123": -0.8, "H124": 0.69}, "gap_eV": {"r²SCAN+rVV10": 3.98, "HSE06-D3(BJ)": 4.61}, "dipole_e_Å": 0.37}, {"state": "intermediate 1", "is": "a minimum", "energy_eV": -0.43, "lengths_Å": {"Si79–F123": 1.66, "N104–H124": 1.03, "N69–H114": 3.35, "F123–H124": 1.71, "N104–H114": 1.02, "Si79–N69": 1.84, "Si79–N104": 2.92}}, {"state": "saddle 2", "is": "a saddle", "energy_eV": 0.14, "lengths_Å": {"Si79–F123": 1.59, "N104–H124": 1.01, "N69–H114": 3.29, "F123–H124": 3.24, "N104–H114": 1.02, "Si79–N69": 2.62, "Si79–N104": 3.17}, "angles_deg": {"H124–F123–Si79": 51, "N69–Si79–F123": 173, "N104–Si79–F123": 114, "F123–H124–N104": 141, "H114–N104–H124": 109, "Si79–N104–H124": 45, "N104–H114–N69": 59, "Si79–N69–H114": 70}, "stiff_vibrations_per_cm": [1423, 1527, 1679, 2522, 3475, 3556], "bonded_neighbours_Å": {"N69": "Si81 1.66, Si51 1.72", "Si79": "F121 1.56, F119 1.58, F118 1.58, F123 1.59", "N104": "H124 1.01, H114 1.02, H111 1.08, Si81 1.89", "H114": "N104 1.02", "F123": "Si79 1.59", "H124": "N104 1.01"}, "bader_charges_e": {"N69": -2.19, "Si79": 3.26, "N104": -1.52, "H114": 0.49, "F123": -0.84, "H124": 0.46}, "gap_eV": {"r²SCAN+rVV10": 3.78, "HSE06-D3(BJ)": 4.34}, "dipole_e_Å": 0.68}, {"state": "intermediate 2", "is": "a minimum", "energy_eV": -0.14, "lengths_Å": {"Si79–F123": 1.57, "N104–H124": 1.02, "N69–H114": 3.15, "F123–H124": 3.82, "N104–H114": 1.02, "Si79–N69": 4.14, "Si79–N104": 4.01}}, {"state": "intermediate 3", "is": "a minimum", "energy_eV": -0.2, "lengths_Å": {"Si79–F123": 1.57, "N104–H124": 1.07, "N69–H114": 2.81, "F123–H124": 5.57, "N104–H114": 1.02, "Si79–N69": 5.04, "Si79–N104": 5.72}}, {"state": "saddle 3", "is": "a saddle", "energy_eV": 0.63, "lengths_Å": {"Si79–F123": 1.57, "N104–H124": 1.01, "N69–H114": 1.42, "F123–H124": 5.88, "N104–H114": 1.26, "Si79–N69": 5.01, "Si79–N104": 5.21}, "angles_deg": {"H124–F123–Si79": 63, "N69–Si79–F123": 137, "N104–Si79–F123": 110, "F123–H124–N104": 88, "H114–N104–H124": 124, "Si79–N104–H124": 93, "N104–H114–N69": 128, "Si79–N69–H114": 57}, "imaginary_wavenumber_per_cm": 1433, "stiff_vibrations_per_cm": [1385, 1534, 1862, 3478, 3571], "bonded_neighbours_Å": {"N69": "Si81 1.67, Si51 1.69", "Si79": "F119 1.56, F121 1.56, F123 1.57, F118 1.57", "N104": "H124 1.01, H111 1.01, H114 1.26, Si81 1.84", "H114": "N104 1.26, Si81 1.87", "F123": "Si79 1.57", "H124": "N104 1.01"}, "bader_charges_e": {"N69": -2.13, "Si79": 3.29, "N104": -1.55, "H114": 0.5, "F123": -0.83, "H124": 0.46}, "gap_eV": {"r²SCAN+rVV10": 3.79, "HSE06-D3(BJ)": 4.32}, "dipole_e_Å": 0.8, "other_bonds_since_the_reactants": "Si81–H114 formed"}, {"state": "the path's end", "is": "a minimum", "energy_eV": -0.83, "lengths_Å": {"Si79–F123": 1.56, "N104–H124": 1.01, "N69–H114": 1.02, "F123–H124": 6.09, "N104–H114": 2.48, "Si79–N69": 4.72, "Si79–N104": 5.17}, "stiff_vibrations_per_cm": [1551, 3465, 3503, 3555], "bonded_neighbours_Å": {"N69": "H114 1.02, Si81 1.72, Si51 1.72", "Si79": "F119 1.56, F121 1.56, F123 1.56, F118 1.57", "N104": "H111 1.01, H124 1.01, Si81 1.73", "H114": "N69 1.02", "F123": "Si79 1.56", "H124": "N104 1.01"}, "bader_charges_e": {"N69": -1.95, "Si79": 3.29, "N104": -1.66, "H114": 0.41, "F123": -0.83, "H124": 0.46}, "gap_eV": {"r²SCAN+rVV10": 3.86, "HSE06-D3(BJ)": 4.44}, "dipole_e_Å": 0.65}, {"state": "the surface after the step", "is": "a minimum", "lengths_Å": {"N104–H124": 1.01, "N69–H114": 1.02, "N104–H114": 2.42}, "stiff_vibrations_per_cm": [1555, 3465, 3474, 3554], "bonded_neighbours_Å": {"N69": "H114 1.02, Si81 1.72, Si51 1.73", "N104": "H124 1.01, H111 1.02, Si81 1.73", "H114": "N69 1.02", "H124": "N104 1.01"}, "bader_charges_e": {"N69": -1.95, "N104": -1.66, "H114": 0.42, "H124": 0.46}, "gap_eV": {"r²SCAN+rVV10": 4.05, "HSE06-D3(BJ)": 4.59}, "band_edges_from_the_vacuum_eV": {"r²SCAN+rVV10": {"highest_filled": -4.8, "lowest_empty": -0.76}, "HSE06-D3(BJ)": {"highest_filled": -5.48, "lowest_empty": -0.89}}, "dipole_e_Å": 0.68}, {"state": "the leaving gas", "is": "a molecule of SiF₄", "lengths_Å": {"Si79–F123": 1.56}, "bonded_neighbours_Å": {"Si79": "F121 1.56, F119 1.56, F118 1.56, F123 1.56", "F123": "Si79 1.56"}, "bader_charges_e": {"Si79": 3.3, "F123": -0.82}, "homo_lumo_gap_eV": {"r²SCAN+rVV10": 10.5, "HSE06-D3(BJ)": 11.51}}]}, "structures": {"about": "Positions in Å of the reacting groups and the atoms that hold them, with the vacuum along +z. The minima and saddles are r²SCAN+rVV10's. The slab is periodic in its plane, so two bonded atoms may be printed a cell apart.", "the path's start": "Si51 1.73 11.86 11.37; N69 0.82 11.05 12.65; Si79 1.12 10.96 14.38; Si81 -0.89 11.15 12.72; N104 -0.81 10.86 14.49; H111 -1.40 11.53 14.99; H114 -1.12 9.93 14.76; F118 1.05 12.32 15.30; F119 1.18 9.53 15.14; F121 2.77 11.06 14.37; F123 -0.42 14.40 15.29; H124 0.15 13.65 15.35", "saddle 1": "Si51 1.70 11.87 11.36; N69 0.84 11.05 12.67; Si79 1.31 11.10 14.36; Si81 -0.87 11.15 12.79; N104 -1.07 10.85 14.58; H111 -1.90 11.45 14.82; H114 -1.33 9.88 14.69; F118 0.99 12.66 14.68; F119 1.18 9.51 14.70; F121 2.89 11.18 14.60; F123 0.58 11.08 16.39; H124 -0.26 11.03 15.79", "saddle 2": "Si51 1.66 11.79 11.40; N69 0.84 10.93 12.65; Si79 1.75 10.91 15.10; Si81 -0.81 11.10 12.75; N104 -1.36 10.82 14.54; H111 -2.29 11.35 14.65; H114 -1.46 9.82 14.72; F118 0.94 12.27 15.10; F119 1.00 9.52 14.98; F121 3.18 10.99 14.45; F123 2.13 10.84 16.65; H124 -0.77 11.22 15.25", "saddle 3": "Si51 1.67 11.79 11.33; N69 0.79 10.85 12.42; Si79 4.54 11.50 15.68; Si81 -0.85 11.08 12.67; N104 -0.48 10.84 14.46; H111 -0.75 9.94 14.85; H114 0.61 10.85 13.83; F118 3.68 10.21 15.48; F119 5.96 11.27 15.09; F121 3.79 12.72 15.07; F123 4.70 11.74 17.22; H124 -0.78 11.57 15.09", "the path's end": "Si51 1.69 11.84 11.30; N69 0.78 10.92 12.45; Si79 4.23 11.65 15.60; Si81 -0.86 11.11 12.89; N104 -0.80 10.91 14.61; H111 -0.42 10.02 14.91; H114 1.31 10.76 13.30; F118 3.26 10.50 15.15; F119 5.69 11.32 15.18; F121 3.70 13.00 15.05; F123 4.18 11.71 17.17; H124 -1.69 11.06 15.06"}, "run_times": ["search for the lowest product with the learned potential PET-MAD and D3(BJ), 4 runs (120 to 124 atoms): 474 to 585 s each on 16 vCPUs (AMD EPYC, Intel Xeon).", "relaxations with the learned potential PET-MAD and D3(BJ) (122 atoms): 803 s on 8 vCPUs (AMD EPYC).", "search for the step's paths with the learned potential PET-MAD and D3(BJ) (124 atoms): 8,859 s on 16 vCPUs (Intel Xeon).", "starts for a second search with the learned potential PET-MAD and D3(BJ) (124 atoms): 482 s on 8 vCPUs (AMD EPYC).", "searches for saddles and their ends with a learned potential, and not DFT (124 atoms): 251 s on one shared H100.", "single points on a second search's paths with the learned potential PET-MAD and D3(BJ) (124 atoms): 368 s on 4 vCPUs (AMD EPYC).", "first guesses at the step's saddles with the learned potential PET-MAD and D3(BJ) (124 atoms): 458 s on 16 vCPUs (AMD EPYC).", "relaxations with a learned potential, and not DFT (119 atoms): 30 s on one shared H100.", "checks of the proposed structures with the learned potential PET-MAD and D3(BJ) (124 atoms): 61 s on 8 vCPUs (AMD EPYC).", "search for adsorbed complexes with the learned potential PET-MAD and D3(BJ) (124 atoms): 537 s on 16 vCPUs (Intel Xeon).", "single points of a molecule or a capped cluster in HSE06-D3(BJ), ωB97M-V, r²SCAN+rVV10, in a triple-zeta basis, in PySCF, 4 runs (2 to 19 atoms): 10 to 135 s each on 8 vCPUs (AMD EPYC, Intel Xeon).", "CCSD(T) of a molecule or a capped cluster in a triple-zeta basis, with MP2 in a quadruple-zeta one, in PySCF, 6 runs (19 to 21 atoms): 1,022 to 3,454 s each on 16 vCPUs (AMD EPYC, Intel Xeon).", "CCSD(T) of a molecule or a capped cluster in a triple-zeta basis, with MP2 in a quadruple-zeta one, in PySCF, 3 runs (2 to 16 atoms): 10 to 139 s each on 8 vCPUs (AMD EPYC, Intel Xeon).", "single points of a molecule or a capped cluster in HSE06-D3(BJ), ωB97M-V, r²SCAN+rVV10, in a triple-zeta basis, in PySCF, 5 runs (21 atoms): 127 to 217 s each on 16 vCPUs (AMD EPYC, Intel Xeon)."]}